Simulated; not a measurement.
{"material": "amorphous SiO₂/largely crystalline HfO₂ with an oxide layer of 75% Mg and 25% V", "family": "dipole layers between amorphous silica and largely crystalline hafnia", "design": {"dopant": "V", "codopant": "Mg", "share": 75}, "added_cations_1e14_per_cm2": {"Mg": 5.44, "V": 1.81}, "method": "Learned potentials made this structure. NEP89 quenched the two films, and PET-MAD relaxed them, and then, with every mass set to 25 u, melted the middle of the stack at 5000 K, held it at 3200 K for 4.5 ps, cooled it to 1400 K in 9 ps and then to 100 K, and relaxed it. r²SCAN at 500 eV (PAW, Γ point, dipole correction) then relaxed it for up to 12 steps, towards 0.12 eV/Å. Atoms tagged 0 stayed where the potentials put them, and those tagged 2 moved as one body. The undoped stacks' and crystalline oxides' values were calculated beforehand in the DFT code, with the same PAW files. A threshold shift is the vacuum step of a blank, which is the same stack with a layer of HfO₂, less this stack's.", "check_against_measurements": "This method missed its check: for six elements, differences between mean shifts were 0.32 V off, where 0.25 was allowed and predicting no change gives 0.44. That supports a large change's direction, and not its size. The other quantities are unchecked. No measured shift was compared for V.", "limits": "There is no silicon channel, gate metal or fixed charge, and the layer was put at the interface by hand. The potentials have no explicit long-range electrostatics. PET-MAD's energies favour large dipoles more than r²SCAN's do, so it probably exaggerates differences between layers. The slab's free faces can set its gap. The melt's height is fixed by an assumed volume for each oxide, which the added thickness mostly repeats.", "note": "This is one small glass. Its step scatters from glass to glass by 0.6 to 1.2 V, depending on the layer, so only the mean of many is a prediction. A state's shares are as the DFT code divides it among the atoms, and another division would give other shares.", "zero_of_the_shifts": "The blank only adds HfO₂ to HfO₂, which should shift nothing, yet its vacuum step lies 0.26 ± 0.05 V from that of the stack with no layer, for an unknown cause. So the zero of these shifts is unsure by about that much, and those from the blank were mostly more negative than the measured ones.", "threshold_shift_of_all_cells_V": {"mean": -0.298, "standard_error": 0.081, "cells": 127, "mean_from_the_stack_with_no_layer": -0.029}, "r2SCAN": {"vacuum_step_hafnia_less_silica_eV": -1.644, "slab_gap_eV": 2.52, "highest_filled_state_shares": {"O": 0.94, "Si": 0.04, "Hf": 0.0, "V": 0.0, "Mg": 0.02}, "lowest_empty_state_shares": {"O": 0.27, "Si": 0.01, "Hf": 0.02, "V": 0.7, "Mg": 0.01}, "threshold_shift_V": 0.248, "largest_force_left_eV_per_angstrom": 0.071, "dopants": {"Mg": {"effective_coordination_number": 3.97, "oxygen_bond_angstrom": 1.985, "share_of_its_oxygens_on_Si": 0.41, "share_of_its_oxygens_on_Hf": 0.59}, "V": {"effective_coordination_number": 3.86, "oxygen_bond_angstrom": 1.723, "share_of_its_oxygens_on_Si": 0.12, "share_of_its_oxygens_on_Hf": 0.75}}, "Si_O_Si_bridges": 43, "oxygens_on_one_Si": 10, "O_O_bonds": 0}, "structure_from_the_learned_potentials": {"cell_angstrom": [10.5, 10.5, 29.0], "elements": "O O Si O Si O O O O O Si Si O O O O O O O Si O O Si O O O O O Si O O O O Si O Si O Si O O Si O O O Si O O O Si O Si Si Si Si Si O O O O O O O O O Si Si Si Si O Si O Si O O O Hf O O O O O O O Hf Hf O O O O O Hf Hf O O O O O O Hf Hf O O Hf O Hf O O Hf Hf O Hf Hf O O Hf O Hf O O Hf O O O O O O Hf O Hf O O Hf O O O Hf O Hf Hf O O Hf Hf O O O O O V O Mg O V Mg O Mg O O Mg O O Mg Mg", "tags": "1110110010000111110001001100101010111010100110110100000000110000011111112122121211122221112122111121111112211221122212222121222211221112112221121111111111111111111", "positions_angstrom": [[0.664, 2.42, 13.085], [10.204, 4.204, 9.585], [2.282, 0.569, 9.745], [2.556, 7.418, 8.941], [0.946, 0.926, 12.469], [7.168, 1.682, 13.72], [2.048, 0.667, 8.114], [3.734, 3.728, 6.181], [1.806, 9.552, 10.027], [0.396, 8.59, 7.897], [4.088, 7.032, 8.591], [5.14, 9.681, 7.062], [4.251, 5.845, 7.504], [4.339, 3.612, 10.721], [1.916, 10.489, 13.42], [9.166, 3.388, 14.418], [0.191, 7.59, 10.285], [0.813, 5.006, 13.648], [7.866, 5.01, 7.792], [4.957, 4.532, 6.865], [5.914, 10.472, 8.264], [8.181, 0.004, 9.683], [1.022, 4.642, 8.755], [4.654, 8.32, 7.801], [6.291, 1.732, 10.506], [6.362, 8.774, 10.377], [7.579, 8.41, 8.092], [7.849, 2.363, 8.531], [7.627, 2.97, 14.689], [9.134, 9.117, 6.02], [10.078, 0.066, 12.365], [1.551, 3.405, 7.843], [7.558, 4.298, 10.143], [1.189, 8.236, 9.245], [2.176, 7.34, 13.735], [2.258, 5.752, 13.515], [6.019, 7.328, 12.727], [7.139, 3.821, 8.611], [3.102, 5.414, 12.18], [9.204, 5.132, 5.649], [10.314, 3.772, 13.328], [6.347, 9.361, 5.986], [3.873, 10.435, 6.389], [2.211, 4.929, 9.794], [6.692, 8.55, 11.99], [7.524, 7.031, 5.905], [1.174, 3.142, 16.046], [1.465, 1.331, 10.943], [2.306, 0.413, 6.531], [3.812, 1.057, 10.036], [7.704, 5.474, 6.243], [7.001, 9.549, 9.087], [0.225, 5.644, 6.036], [2.143, 3.384, 6.301], [7.676, 8.526, 6.467], [5.615, 3.677, 8.082], [6.231, 4.824, 5.837], [2.024, 1.841, 5.797], [4.515, 6.228, 9.982], [8.918, 2.219, 10.875], [0.423, 7.21, 5.58], [0.58, 5.734, 7.63], [1.295, 9.807, 5.865], [1.266, 4.502, 5.472], [0.193, 8.676, 6.305], [3.57, 5.058, 10.672], [9.058, 3.849, 10.65], [7.79, 1.559, 9.932], [8.285, 8.606, 12.255], [5.69, 0.826, 13.494], [6.353, 10.064, 12.677], [4.748, 2.05, 10.926], [9.195, 6.988, 21.694], [3.839, 2.898, 16.374], [7.445, 9.741, 23.467], [5.698, 8.452, 23.087], [4.083, 0.414, 19.934], [2.2, 4.468, 21.504], [5.608, 8.15, 17.618], [3.949, 2.058, 23.526], [0.502, 5.315, 19.74], [7.466, 3.142, 19.612], [5.042, 0.356, 14.842], [9.201, 3.209, 23.092], [0.447, 0.624, 21.993], [5.703, 4.46, 21.507], [0.451, 2.058, 23.521], [5.615, 0.286, 17.796], [2.397, 0.223, 17.947], [5.683, 2.768, 18.045], [9.196, 8.453, 23.086], [9.106, 9.477, 19.37], [3.942, 9.742, 23.461], [7.446, 7.3, 23.514], [3.995, 3.177, 19.772], [7.271, 6.934, 15.754], [3.953, 5.732, 19.727], [7.442, 8.332, 19.333], [7.447, 5.869, 21.987], [7.545, 1.73, 18.159], [7.435, 0.385, 19.817], [2.641, 5.194, 17.482], [5.706, 9.464, 19.348], [9.553, 2.73, 18.296], [2.036, 9.305, 19.387], [3.944, 7.302, 23.513], [3.947, 4.498, 23.459], [2.372, 4.398, 19.428], [0.527, 1.341, 17.82], [0.443, 9.743, 23.458], [3.945, 5.871, 21.987], [7.365, 6.871, 17.636], [7.366, 5.63, 19.837], [7.451, 2.056, 23.528], [3.948, 0.624, 21.999], [0.449, 4.499, 23.455], [3.825, 7.104, 17.826], [5.701, 9.711, 21.509], [2.198, 6.991, 21.689], [5.701, 3.206, 23.094], [2.2, 1.738, 21.705], [1.935, 7.692, 18.062], [5.697, 6.984, 21.697], [3.915, 8.4, 19.43], [2.194, 9.714, 21.503], [9.199, 4.463, 21.504], [2.2, 3.21, 23.09], [5.7, 1.735, 21.712], [3.913, 1.656, 18.383], [9.077, 5.706, 17.882], [9.198, 1.739, 21.708], [7.449, 0.621, 22.0], [1.94, 2.672, 18.508], [0.106, 8.291, 15.158], [3.067, 5.018, 14.776], [2.196, 8.454, 23.083], [9.255, 8.278, 17.496], [5.727, 4.32, 19.412], [0.446, 5.873, 21.982], [7.452, 4.497, 23.462], [9.191, 9.714, 21.507], [9.079, 4.407, 19.369], [1.976, 8.999, 14.802], [0.448, 7.303, 23.509], [0.58, 0.002, 16.157], [0.424, 0.406, 19.685], [5.692, 5.448, 17.633], [9.434, 4.401, 12.101], [2.566, 3.995, 16.124], [0.23, 8.349, 19.729], [5.157, 9.551, 16.213], [4.712, 1.686, 12.516], [9.678, 9.376, 16.121], [9.898, 8.902, 11.348], [9.088, 0.282, 17.738], [0.152, 6.898, 18.342], [6.586, 4.222, 14.57], [7.445, 2.5, 16.233], [5.716, 3.806, 16.348], [8.423, 9.902, 15.19], [3.483, 8.448, 16.047], [8.364, 10.376, 13.278], [6.706, 6.188, 14.099]]}, "structure_after_r2SCAN": {"cell_angstrom": [10.5, 10.5, 29.0], "elements": "O O Si O Si O O O O O Si Si O O O O O O O Si O O Si O O O O O Si O O O O Si O Si O Si O O Si O O O Si O O O Si O Si Si Si Si Si O O O O O O O O O Si Si Si Si O Si O Si O O O Hf O O O O O O O Hf Hf O O O O O Hf Hf O O O O O O Hf Hf O O Hf O Hf O O Hf Hf O Hf Hf O O Hf O Hf O O Hf O O O O O O Hf O Hf O O Hf O O O Hf O Hf Hf O O Hf Hf O O O O O V O Mg O V Mg O Mg O O Mg O O Mg Mg", "tags": "1110110010000111110001001100101010111010100110110100000000110000011111112122121211122221112122111121111112211221122212222121222211221112112221121111111111111111111", "positions_angstrom": [[0.653, 2.588, 12.971], [10.195, 4.157, 9.545], [2.281, 0.581, 9.725], [2.556, 7.418, 8.941], [0.983, 1.091, 12.382], [7.17, 2.027, 13.573], [2.048, 0.667, 8.114], [3.734, 3.728, 6.181], [1.797, 9.571, 10.036], [0.396, 8.59, 7.897], [4.088, 7.032, 8.591], [5.14, 9.681, 7.062], [4.251, 5.845, 7.504], [4.298, 3.671, 10.637], [2.038, 10.746, 13.321], [9.211, 3.624, 14.365], [0.219, 7.581, 10.309], [0.817, 5.213, 13.526], [7.866, 5.01, 7.792], [4.957, 4.532, 6.865], [5.914, 10.472, 8.264], [8.161, 0.028, 9.682], [1.022, 4.642, 8.755], [4.654, 8.32, 7.801], [6.258, 1.797, 10.453], [6.332, 8.844, 10.386], [7.579, 8.41, 8.092], [7.849, 2.363, 8.531], [7.638, 3.293, 14.554], [9.134, 9.117, 6.02], [10.183, 0.129, 12.336], [1.551, 3.405, 7.843], [7.542, 4.323, 10.13], [1.189, 8.236, 9.245], [2.133, 7.584, 13.585], [2.248, 5.984, 13.422], [5.932, 7.629, 12.783], [7.139, 3.821, 8.611], [3.13, 5.539, 12.151], [9.204, 5.132, 5.649], [10.338, 3.957, 13.243], [6.347, 9.361, 5.986], [3.873, 10.435, 6.389], [2.176, 4.974, 9.811], [6.684, 8.763, 11.995], [7.524, 7.031, 5.905], [1.162, 3.446, 15.924], [1.458, 1.438, 10.843], [2.306, 0.413, 6.531], [3.812, 1.064, 10.018], [7.704, 5.474, 6.243], [7.001, 9.549, 9.087], [0.225, 5.644, 6.036], [2.143, 3.384, 6.301], [7.676, 8.526, 6.467], [5.615, 3.677, 8.082], [6.231, 4.824, 5.837], [2.024, 1.841, 5.797], [4.532, 6.263, 9.978], [8.864, 2.25, 10.905], [0.423, 7.21, 5.58], [0.58, 5.734, 7.63], [1.295, 9.807, 5.865], [1.266, 4.502, 5.472], [0.193, 8.676, 6.305], [3.556, 5.117, 10.648], [9.041, 3.873, 10.62], [7.765, 1.572, 9.93], [8.281, 8.758, 12.252], [5.744, 1.105, 13.402], [6.427, 10.339, 12.59], [4.718, 2.122, 10.852], [9.218, 7.562, 21.539], [3.877, 3.326, 16.273], [7.468, 10.315, 23.313], [5.721, 9.026, 22.933], [4.074, 0.932, 19.797], [2.223, 5.042, 21.35], [5.629, 8.594, 17.552], [3.972, 2.632, 23.372], [0.538, 5.859, 19.599], [7.513, 3.695, 19.485], [5.117, 0.69, 14.765], [9.225, 3.783, 22.937], [0.47, 1.198, 21.839], [5.726, 5.034, 21.353], [0.474, 2.632, 23.366], [5.579, 0.742, 17.666], [2.424, 0.756, 17.774], [5.742, 3.24, 17.943], [9.219, 9.027, 22.932], [9.157, 10.026, 19.228], [3.966, 10.316, 23.307], [7.47, 7.874, 23.36], [4.021, 3.701, 19.616], [7.332, 7.424, 15.674], [3.968, 6.262, 19.574], [7.487, 8.887, 19.204], [7.47, 6.443, 21.833], [7.624, 2.255, 18.049], [7.463, 0.934, 19.67], [2.634, 5.681, 17.351], [5.723, 9.972, 19.222], [9.585, 3.253, 18.152], [2.068, 9.864, 19.241], [3.967, 7.876, 23.359], [3.97, 5.072, 23.305], [2.4, 4.91, 19.29], [0.566, 1.861, 17.594], [0.466, 10.317, 23.304], [3.969, 6.445, 21.833], [7.399, 7.365, 17.556], [7.392, 6.183, 19.663], [7.474, 2.63, 23.374], [3.971, 1.198, 21.845], [0.472, 5.073, 23.301], [3.826, 7.586, 17.731], [5.724, 10.285, 21.355], [2.221, 7.565, 21.535], [5.725, 3.78, 22.94], [2.223, 2.312, 21.551], [1.957, 8.244, 17.906], [5.72, 7.558, 21.543], [3.92, 8.929, 19.303], [2.218, 10.288, 21.349], [9.222, 5.037, 21.35], [2.223, 3.784, 22.935], [5.723, 2.309, 21.558], [3.96, 2.154, 18.238], [9.132, 6.216, 17.733], [9.221, 2.313, 21.553], [7.472, 1.195, 21.846], [1.981, 3.223, 18.301], [0.147, 8.658, 15.068], [3.026, 5.35, 14.748], [2.219, 9.028, 22.929], [9.298, 8.793, 17.396], [5.763, 4.825, 19.263], [0.469, 6.447, 21.828], [7.475, 5.071, 23.308], [9.214, 10.288, 21.353], [9.126, 4.939, 19.219], [2.032, 9.262, 14.666], [0.471, 7.877, 23.355], [0.624, 0.421, 16.007], [0.462, 0.966, 19.523], [5.739, 5.896, 17.475], [9.43, 4.526, 12.019], [2.534, 4.351, 16.101], [0.271, 8.893, 19.605], [5.2, 9.932, 16.124], [4.679, 1.863, 12.451], [9.737, 9.813, 15.982], [10.017, 8.836, 11.507], [9.142, 0.804, 17.572], [0.194, 7.437, 18.206], [6.661, 4.597, 14.435], [7.411, 2.861, 16.095], [5.75, 4.232, 16.212], [8.482, 10.331, 15.046], [3.551, 8.787, 15.894], [8.41, 10.637, 13.113], [6.792, 6.558, 14.083]]}, "run_times": ["melt and quench of 2 cells with the learned potential PET-MAD, 64 runs (163 atoms): 3,228 to 6,364 s each on 4 vCPUs (AMD EPYC, Intel Xeon).", "r²SCAN relaxation, 128 runs (163 atoms): 107 to 753 s each on 16 vCPUs (AMD EPYC, Intel Xeon).", "HSE06 single point, 4 runs (163 atoms): 547 to 902 s each on 16 vCPUs (AMD EPYC, Intel Xeon)."]}